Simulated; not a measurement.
{"formula": "Cd2FeGeO4", "space_group": "P1", "property": "magnetic ordering temperature, exchange couplings and magnons", "method": {"name": "r²SCAN+U (U = 2.5 eV on Fe) fit to collinear orders' energies, with a classical Monte Carlo", "program": "The DFT code and UppASD 6.0.2", "known_error": "On oxides and fluorides with a U it was mostly too low, and came within a quarter of the measured ordering temperature for 7 of 9 in our first test but only 1 of 11 in a second, where it gave 0.1 to 2 times the measured one, and it was far too high for a ferromagnetic iodide."}, "notes": ["These values belong to the calculated collinear order, which may well not be the real one, and another order would have others.", "The couplings are from the energies of collinear orders, with the relaxed crystal held. 38 runs were made, in cells of up to 32 atoms. The k-meshes have 24 to 60 points.", "The Curie–Weiss temperature is much rougher than an ordering temperature, and can have the wrong sign where couplings compete.", "A coupling's neighbours are the number of such pairs that an atom of its first site has, on average.", "With the same couplings, quantum spins S would have mean-field and Curie–Weiss temperatures (S + 1)/S times as large as these classical ones.", "With a U the couplings and magnons may still be too strong. Classical spins order too low, which can hide that in the temperature.", "The remaining notes are on the crystal's structure and ground state.", "In our tests on oxides, the gap in r²SCAN with a U missed measured ones by 0.5 eV on average, and was about as often too wide as too narrow.", "r²SCAN+U can choose the wrong magnetic order, or give one to a crystal that really has none."], "caution": "Some of these results are doubtful; see the notes after them.", "structure": {"cell": {"a": 5.121, "b": 5.21, "c": 5.386, "alpha": 64.24, "beta": 65.43, "gamma": 61.68}, "sites": [["Cd", "1a", 0, 0, 0], ["Cd", "1a", 0.213, 0.2182, 0.2254], ["Fe", "1a", 0.8024, 0.6492, 0.8142], ["Ge", "1a", 0.5069, 0.4673, 0.5311], ["O", "1a", 0.1727, 0.4789, 0.4968], ["O", "1a", 0.4034, 0.6246, 0.8064], ["O", "1a", 0.6597, 0.7136, 0.2064], ["O", "1a", 0.7823, 0.1005, 0.6288]], "relaxed_in": "r²SCAN+U (U = 2.5 eV on Fe)", "starting_structure": "a calculated one from the Alexandria database"}, "values": {"neel_temperature_K": null, "mean_field_temperature_K": null, "curie_weiss_temperature_K": -24, "model_keeps_the_order": null, "magnon_bandwidth_meV": null, "mean_spins_with_what_they_induce_μB": {"Fe": 4.0}, "chief_couplings": [{"pair": "Fe–Fe", "distance_Å": 5.12, "neighbours": 2, "spins": "opposed", "J_meV": -1.91}, {"pair": "Fe–Fe", "distance_Å": 5.21, "neighbours": 2, "spins": "parallel", "J_meV": 0.34}, {"pair": "Fe–Fe", "distance_Å": 5.39, "neighbours": 2, "spins": "parallel", "J_meV": -0.55}, {"pair": "Fe–Fe", "distance_Å": 5.64, "neighbours": 2, "spins": "parallel", "J_meV": -0.15}, {"pair": "Fe–Fe", "distance_Å": 5.68, "neighbours": 2, "spins": "opposed", "J_meV": -0.35}, {"pair": "Fe–Fe", "distance_Å": 7.65, "neighbours": 2, "spins": "opposed", "J_meV": -0.31}, {"pair": "Fe–Fe", "distance_Å": 8.87, "neighbours": 2, "spins": "opposed", "J_meV": -0.05}, {"pair": "Fe–Fe", "distance_Å": 9.18, "neighbours": 2, "spins": "opposed", "J_meV": -0.11}, {"pair": "Fe–Fe", "distance_Å": 9.35, "neighbours": 2, "spins": "opposed", "J_meV": -0.07}]}, "ground_state": {"method": "r²SCAN+U", "program": "dft", "energy_above_hull_meV_per_atom": 158, "magnetic_order": "antiferromagnetic"}, "notes_on_the_results": {"notes": ["They are fitted to E = −Σ J e·e over pairs of unit vectors, so a positive J favours parallel spins. There are 16 couplings, out to 9.4 Å, which take in those of longer bonds. Of the couplings, 7 are too small to tell from none, and taken as none. The fit misses the energies by 0.06 meV per spin, where those energies span 5.6 meV per spin. So large a misfit could hide weak couplings that matter, so the results are rough.", "All of one atom's couplings add up to: Fe +4.86 meV. In such a sum each counts as positive where it favours this order. In the model, parallel spins lie 5.6 meV per spin above this order, with the structure held.", "Cooled in UppASD, the model ends in a spiral or canted state, 0.12 meV per spin below this order. That gain is 4.5% of the cooled state's energy. In that state the Fe–Fe pairs at 5.39 Å that are parallel in this order have a mean cosine of −0.31, and the Fe–Fe pairs at 5.68 Å that are opposed in this order have a mean cosine of −0.03. The gain is under twice what the fit misses its own energies by, so it doesn't show which state is really lower.", "In a classical Monte Carlo (UppASD) the cooled state orders at 9.4 K, against 20 K in mean field. Since that state isn't the collinear order that was calculated, neither of its temperatures is given as a value."]}, "run_times": {"this_property": ["r²SCAN+U single point, 38 runs (spin-polarised): from 7 s to 64 s (both of those: 16 atoms, 48 k-points) on 16 vCPUs, summing to 17 min.", "UppASD, classical Heisenberg Monte Carlo temperature scan with the model's ground state (2 spins and 18 couplings per cell, supercells of some thousands of spins): 24 s on 16 vCPUs (Intel Xeon).", "Together these used 4.7 vCPU-hours."]}}